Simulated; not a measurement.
{"formula": "BaFe2Se3", "space_group": "Pmc2_1", "property": "relaxed structure and ground state", "method": {"name": "BLYP", "program": "dft", "in_general": "The crystal is relaxed with density functional theory in a plane-wave PAW code, using BLYP, a GGA functional, with spin. DFT starts from a learned potential's guess (PET-MAD or PET-OMat) where that lies near the starting structure, and from the starting structure too where the guess goes far. A few collinear magnetic orders are tried wherever a moment survives, and the relaxation keeps the starting symmetry unless such an order lowers it. All this is at 0 K, for perfectly ordered crystals, without zero-point energy, spin–orbit coupling, a Hubbard U or long-range dispersion forces."}, "values": {"volume_Å3_per_atom": 27.85, "density_g_per_cm3": 4.83, "formation_energy_eV_per_atom": -0.923, "band_gap_eV": 0.54, "least_direct_gap_eV": 0.54, "magnetic_order": "antiferromagnetic", "net_spin_moment_μB_per_formula_unit": 0.0, "largest_atomic_spin_moment_μB": 2.93}, "structure": {"cell": {"a": 5.406, "b": 9.408, "c": 13.141}, "sites": [["Ba", "2a", 0, 0.23, 0], ["Ba", "2b", 0.5, 0.25, 0.3413], ["Fe", "4c", 0.2633, 0.1166, 0.667], ["Fe", "4c", 0.2629, 0.4041, 0.7052], ["Se", "2a", 0, 0.0657, 0.245], ["Se", "2a", 0, 0.2886, 0.5788], ["Se", "2a", 0, 0.4859, 0.3348], ["Se", "2b", 0.5, 0.0072, 0.5279], ["Se", "2b", 0.5, 0.2276, 0.8136], ["Se", "2b", 0.5, 0.4135, 0.1116]], "relaxed_in": "BLYP", "starting_structure": "a measured one from the Crystallography Open Database", "before_relaxation": {"space_group": "Pnma", "cell": {"a": 12, "b": 5.471, "c": 9.216}, "sites": [["Ba", "4c", 0.1841, 0.25, 0.0106], ["Fe", "8d", 0.0053, 0.0007, 0.3546], ["Se", "4c", 0.1273, 0.25, 0.5071], ["Se", "4c", 0.3569, 0.25, 0.7305], ["Se", "4c", 0.3981, 0.25, 0.3174]]}}, "measured": ["The calculation began from the structure of COD 1504313 (Caron et al., Physical Review B, 2011, doi:10.1103/PhysRevB.84.180409)."], "notes_on_the_results": {"notes": ["Relaxed BaFe₂Se₃: space group Pmc2_1, 24 atoms in the primitive cell, 27.85 Å³ per atom, 4.83 g/cm³", "The crystal began in space group Pnma with 24 atoms in the primitive cell, and lost some of that symmetry.", "Neighbours: Ba1 has 8 Se at 3.44 to 3.65 Å [1 more Se at 4.36 Å]. Ba2 has 8 Se (6 at 3.35 to 3.50 and 2 at 4.14 Å) and 2 Fe at 3.93 Å [1 more Se at 4.51 Å]. Fe1 and Fe2 have 4 Se at 2.44 to 2.54 Å and 3 Fe at 2.56 to 2.85 Å [FeSe₄ tetrahedron, angles 100 to 118°]. Se1, Se3, Se4 and Se6 have 2 Fe at 2.45 to 2.47 Å (63 to 71° apart) and 3 Ba at 3.35 to 3.57 Å. Se2 has 4 Fe (2 at 2.44 and 2 at 2.45 Å) and 2 Ba at 4.14 Å. Se5 has 4 Fe at 2.54 Å and 2 Ba at 3.65 Å.", "Formation energy: −0.923 eV per atom, from bcc Ba (space group Im-3m), ferromagnetic bcc Fe (space group Im-3m) and trigonal Se (space group P3_121).", "Magnetism: antiferromagnetic, with no net moment. Spins are parallel out to 2.75 Å, and opposed in all of the Fe2–Fe2 pairs at 2.84 Å and in all of the Fe1–Fe1 pairs at 2.85 Å. The moments within atomic spheres, whose radii are about 0.4 of each atom's shortest bond and so grow with it, are Fe2 ±2.92, Fe1 ±2.93, Se5 ±0.15, Se4 ±0.14, Se6 ±0.14 μB.", "This is the lowest state found from 44 collinear starts. On the structure relaxed from parallel spins, rougher runs with fewer k-points give the states these energies in meV per Fe, by the share of Fe–Fe pairs that are opposed: this order (none at 2.60 Å, half at 2.71 Å and 2/3 at 6.83 Å), −124; none at 2.60 Å, all at 2.71 Å and none at 6.83 Å, −79; none at 2.60 Å, all at 2.71 Å and 2/3 at 6.83 Å, −78; none at 2.60 Å, all at 2.71 Å and 1/3 at 6.83 Å, −78; all at 2.60 Å, none at 2.71 Å and all at 6.83 Å, −49; parallel, 0. With each relaxed and with the full k-points, this state lies 175 meV per Fe below parallel spins. The list leaves out further states, from −74 up. In the list, the states at −79, −78 and 0 are metals.", "Band gap (BLYP): 0.54 eV, direct. That is in the zone of the magnetic cell, which is twice as large as the crystal's primitive cell and folds its bands."]}, "run_times": {"this_calculation": ["BLYP single point, 2 runs (24 atoms): 32 s (60 k-points, light settings) and 1.7 min (24 k-points, spin-polarised) on 4 vCPUs (Intel Xeon).", "BLYP single point, 51 runs (spin-polarised): from 13 s (24 atoms, 60 k-points, light settings) to 2.5 min (24 atoms, 144 k-points) on 16 vCPUs, summing to 32 min.", "BLYP relaxation, 10 runs: from 14 s (24 atoms, 60 k-points, 2 steps) to 3.5 min (24 atoms, 60 k-points, spin-polarised, 8 steps) on 16 vCPUs (AMD EPYC), summing to 12 min.", "BLYP single point with band energies, 2 runs (48 atoms, 36 k-points, spin-polarised): 86 s (bands at 5 k-points) and 3.8 min (bands at 46 k-points) on 16 vCPUs.", "Together these used 13 vCPU-hours."]}}